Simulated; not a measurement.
{"formula": "Cs3Sn2I2Br5", "space_group": "I4/mmm", "property": "refractive index and optical absorption", "method": {"name": "r²SCAN+rVV10 by independent particles, moved to HSE06's gap, without excitons, local fields, phonons or spin–orbit coupling", "program": "dft", "known_error": "In our tests on 54 crystals with direct gaps over 1.2 eV, it missed the refractive index measured below the gap by 3% on average, while Abbe numbers were about a quarter too high, and absorption near the edge was often only half the measured."}, "notes": ["If p, d or f levels of I form a band edge, spin–orbit coupling mixes them, which can shrink the spread between polarisations.", "The onsets share the error of HSE06's gap. In our tests on 31 oxides and halides of Zn, Cd, Ga, In, Ge, Sn or Sb, HSE06's gap was nearly always narrower than the measured one, by 0.55 eV on average.", "If this is a halide perovskite, its gap with the coupling is far too narrow: in our tests by 0.5 eV with germanium, and in static cubic cells by 1.1 to 2.1 with tin and 1.5 with lead.", "Coordinates of k are in the reciprocal axes of the conventional cell.", "The remaining notes are on the crystal's structure and ground state.", "With spin–orbit coupling a gap in r²SCAN+rVV10 is usually too narrow, so it needn't be nearer the real one than the gap without."], "caution": "Some of these results are doubtful; see the notes after them.", "values": {"refractive_index_at_long_wavelengths": 2.27, "electronic_permittivity": 5.16, "refractive_index_at_589_nm": 2.55, "refractive_index_at_589_nm_by_polarisation": {"across c": 2.58, "along c": 2.53}, "birefringence_at_long_wavelengths": 0.149, "birefringence_at_589_nm": 0.043, "abbe_number": null, "onset_of_direct_absorption_at_1_per_μm_eV": 1.33, "onset_above_band_gap_eV": 0.0, "onset_of_direct_absorption_at_10_per_μm_eV": 2.07, "direct_absorption_at_589_nm_per_μm": 11, "efficiency_of_an_ideal_solar_cell_0.5_μm_thick_by_direct_absorption_percent": 33.2}, "structure": {"cell": {"a": 5.773, "c": 30.253}, "sites": [["Cs", "2a", 0, 0, 0], ["Cs", "4e", 0, 0, 0.1744], ["Sn", "4e", 0, 0, 0.4033], ["I", "4e", 0, 0, 0.3002], ["Br", "2b", 0, 0, 0.5], ["Br", "8g", 0, 0.5, 0.0918]], "relaxed_in": "r²SCAN+rVV10", "starting_structure": "a calculated one from the Alexandria database"}, "ground_state": {"method": "r²SCAN+rVV10", "program": "dft", "energy_above_hull_meV_per_atom": 0, "magnetic_order": "none"}, "notes_on_the_results": {"notes": ["Every transition is moved up by 0.28 eV, which makes the least direct gap 1.33 eV, as in HSE06. That is also its band gap.", "The transition across r²SCAN+rVV10's least direct gap, at the zone-boundary point k = (0.5, 0.5, 0), is allowed: its Kane energy 2|p|²/m is 3.27 eV, as a mean over polarisations (4.9 across c and 0.00 along c). Another strong transition lies only 0.06 eV higher, and isn't counted.", "Some polarisation reaches 1 per μm at 1.33 eV, and at 2.09 eV all of them do, a spread of 0.76 eV. By axis, it is first reached at 1.33 eV across c and 2.09 eV along c.", "Up to 8 eV, the mean ε₂, smoothed by 0.1 eV, has 5 peaks, of which the lowest in energy and the most prominent are 3.5 at 2.8 eV, 3.9 at 3.6 eV, 3.3 at 5.1 eV and 3.7 at 7.0 eV.", "Light of 589 nm lies above the direct gap, so the index there is the real part of a complex one, which we haven't tested and which can change fast with the wavelength. The mean index doesn't rise from 656 nm to 486, where it is 2.45 and 2.41, so it has no Abbe number.", "Sunlight (AM1.5G) offers 35.3 mA/cm² above the band gap of 1.33 eV, of which a film 500 nm thick on a mirror, with no reflection at its front, absorbs 35.0. With only the radiative loss of a perfect absorber with that gap, a film's efficiency would be 33.2%.", "Spin–orbit coupling, which is left out, narrows the least direct gap by 0.22 eV, and may move the onsets by as much.", "The remaining notes are on the crystal's structure and ground state.", "At its size, the gap in r²SCAN+rVV10 is typically 20 to 40% too narrow, by our tests, and can be under half the real one."]}, "run_times": {"this_property": ["HSE06 single point with band energies (12 atoms, 49 k-points, bands at 2 k-points): 26 s on 32 vCPUs (Intel Xeon).", "r²SCAN+rVV10 single point with independent-particle optics (12 atoms, 49 k-points, 146 bands, k·p interpolation between the k-points): 84 s on 4 vCPUs (Intel Xeon).", "r²SCAN+rVV10 single point with independent-particle optics (12 atoms, 49 k-points, 1 k-point for the optics, 22 empty bands): 50 s on 4 vCPUs (Intel Xeon).", "Together these used 23 vCPU-minutes."]}}